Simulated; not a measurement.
{"formula": "FeAlO3", "space_group": "Pnma", "property": "Bader charges", "method": {"name": "r²SCAN+U (U = 2.5 eV on Fe), with Bader's analysis of the density", "program": "our DFT code", "known_error": "In our tests on over 100 crystals, our DFT code's and VASP's mean charges of an element differed by 0.01 e in the median, and by about 0.3 e at most, in perchlorates, where our DFT code's match a calculation with all the electrons."}, "notes": ["A Bader charge is not an oxidation state: in a salt it's usually smaller, and in an alloy it also counts how the atoms share the space.", "Our own script averages the atoms' charges, and gives any maximum of the density on a bond between two like atoms of a non-metal or metalloid to those atoms.", "The remaining notes are on the crystal's structure and ground state.", "In our tests on oxides, the gap in r²SCAN with a U missed measured ones by 0.5 eV on average, and was about as often too wide as too narrow.", "r²SCAN+U can choose the wrong magnetic order, or give one to a crystal that really has none."], "structure": {"cell": {"a": 5.071, "b": 7.271, "c": 4.814}, "sites": [["Fe", "4c", 0.0635, 0.25, 0.4754], ["Al", "4a", 0, 0, 0], ["O", "4c", 0.4379, 0.25, 0.639], ["O", "8d", 0.1942, 0.572, 0.6907]], "relaxed_in": "r²SCAN+U (U = 2.5 eV on Fe)", "starting_structure": "a calculated one from the Alexandria database"}, "values": {"mean_charges_e": {"Fe": 1.9, "Al": 2.59, "O": -1.5}, "mean_basin_volumes_Å3": {"Fe": 7.7, "Al": 3.1, "O": 11.2}}, "ground_state": {"method": "r²SCAN+U", "program": "our DFT code", "energy_above_hull_meV_per_atom": 74, "magnetic_order": "antiferromagnetic"}, "notes_on_the_results": {"notes": ["The remaining notes are on the crystal's structure and ground state.", "Another structure of this formula, one from the Materials Project in space group Pna2_1, lies 53 meV per atom below the crystal."]}, "run_times": {"this_property": ["Our DFT code, r²SCAN+U single point with Bader charges (20 atoms, 216 k-points, spin-polarised): 29 s on 16 vCPUs (AMD EPYC)."]}}